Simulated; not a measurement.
{"formula": "KBePO4", "space_group": "Pna2_1", "property": "point defect", "of": {"defect": "Cu on Be's site"}, "method": {"name": "r²SCAN supercell at one k-point, searched from several starting structures in PBEsol, corrected for its size, and set against HSE06's band edges", "program": "VASP 6.6.1, with our DFT code for the band edges and the permittivity, and pydefect 0.10.1 for the correction", "known_error": "Twenty-nine levels of Ti to Cu, nearly all in tetrahedral semiconductors, were 0.2 eV from measured ones on average, but both in gaps of over 3.5 eV were 0.8 too high; formation energies were 0.5 eV off for Schottky and Frenkel pairs, nearly all in halides, and a like calculation of neutral oxygen vacancies was 0.8 eV off."}, "notes": ["Charges from +3 to −3 were calculated, in a supercell of 56 atoms whose images lie 9.7 Å apart. There, at one mean-value k-point, away from Γ, VASP relaxed 25 defect structures with PBEsol, and then, with r²SCAN, the best at each charge that the defect held. A relaxation stops, often at its first step in the second functional, once it is predicted to gain under 4 meV more in the first or 8 meV in the second, and that gain is counted. One that runs out of steps may have up to 50 meV left. The size correction (after Kumagai and Oba) uses a static permittivity of 6.0 to 7.0 by axis.", "Each charge's spin was chosen at a k-point that splits degenerate levels, and in PBEsol unless another came close there, so a higher one may be the true one. Only the nearest neighbours are listed, so longer bonds may be left out.", "The remaining notes are on the crystal's structure and ground state.", "The gap in r²SCAN is typically 20 to 30% too narrow, by our tests."], "caution": "Some of these results are doubtful; see the notes after them.", "values": {"stable_charges": null, "transition_levels": null, "formation_energy_with_fermi_level_at_valence_band_top_eV": null, "formation_energy_with_fermi_level_in_mid_gap_eV": null}, "structure": {"cell": {"a": 8.342, "b": 8.503, "c": 4.93}, "sites": [["K", "4a", 0.0019, 0.2133, 0], ["Be", "4a", 0.1836, 0.4113, 0.5112], ["P", "4a", 0.191, 0.5813, 0.0126], ["O", "4a", 0.009, 0.5914, 0.0126], ["O", "4a", 0.241, 0.2388, 0.6096], ["O", "4a", 0.2474, 0.043, 0.2255], ["O", "4a", 0.2486, 0.4513, 0.2085]], "relaxed_in": "r²SCAN", "starting_structure": "a measured one from the Crystallography Open Database"}, "ground_state": {"method": "r²SCAN", "program": "our DFT code", "energy_above_hull_meV_per_atom": 0, "magnetic_order": "none"}, "notes_on_the_results": {"notes": ["The band edges are HSE06's, by our DFT code, 7.2 eV apart. Aligned by the mean electrostatic potential, HSE06's valence-band top lies 0.86 eV below r²SCAN's, and its conduction-band bottom 0.28 eV above r²SCAN's, whose gap is 6.08 eV with the supercell's settings. Unless it is said below, a deep level stays put while those edges move, so its depth changes by that edge's shift.", "The defect's levels aren't settled, since at a charge of −2 and −3 the whole cell rearranged. Started from the same rearrangement, the perfect supercell gains nothing that matters in PBEsol, so the rearrangement is the defect's own, and reaches too far for this cell.", "The study goes on without counting those runs of the defect, so none of the numbers below is settled. That leaves no calculated state at a charge of −2 and −3, though one there may be stable. It may lie far lower, so any formation energy below may be far too high, and any charge beyond those that were calculated is a guess. As the Fermi level rises through the gap, the defect's charge goes from +1 to 0, then −1. (+1/0) lies 1.11 eV above the valence-band top and 6.09 eV below the conduction-band bottom. (0/−1) lies 3.79 eV above the valence-band top and 3.41 eV below the conduction-band bottom.", "At a charge of −1, it has 4 O at 1.94 to 2.09 Å, where Be had 4 O at 1.61 to 1.64 Å, and 3 O atoms have moved 0.6 to 0.7 Å off their sites. At a charge of 0, with one unpaired electron and 71% of the atoms' spin on one Cu, it has 5 O at 1.87 to 2.25 Å, where Be had 4 O at 1.61 to 1.64 Å, and lies 0.4 Å off the site, and 3 O atoms have moved 0.6 to 0.7 Å off their sites. At a charge of +1, with two unpaired electrons and 48% of the atoms' spin on one Cu, it has 5 O at 1.86 to 2.24 Å, where Be had 4 O at 1.61 to 1.64 Å, and lies 0.4 Å off the site, and 3 O atoms have moved 0.6 to 0.7 Å off their sites.", "Formation energy, not settled: 0.78 eV with the Fermi level in mid-gap (−0.33 eV at the valence-band top and −2.63 eV at the conduction-band bottom), under the conditions of growth that favour the defect most, with chemical potentials, counted from the elements at 0 K, of 0.00 eV for Cu and −4.84 eV for Be, in equilibrium with solid KCuPO₄ from the Materials Project. Where the energy is below zero, the defect would form until it had moved the Fermi level.", "At a charge of −1 the defect can capture a hole from the valence-band top, which frees 3.79 eV. Its luminescence isn't settled, since its levels aren't, so these numbers are only for information. The atoms then move, by 7.2 amu^½ Å in mass-weighted distance, and give 1.32 eV to phonons, so the emission peaks at 2.47 eV. Of that relaxation, 0.58 eV is the correction for the cell's size, mostly for the ions' polarisation beyond it. The motion and its forces are only those within the cell. By the forces that set off that motion, the phonons' mean energy is 73 meV, and so the Huang–Rhys factor is 18. That makes the band 0.73 eV wide at half its height in the cold, and 0.78 eV at 300 K. The two states' parabolas cross 1.2 eV up, which is the classical barrier to capture without light. Any error in HSE06's gap passes into these energies.", "At a charge of −2 and −3 at least one starting structure didn't settle, or rearranged the whole cell, and is left out. Where Cu has a partly filled d or f shell, its levels are less sure, since r²SCAN misplaces such a shell. The spin isn't settled, since with no unpaired electrons the charge of +1 lies only about 0.12 eV higher than with two.", "These further numbers aren't settled. States at a charge of −2 and −3 aren't counted, since the whole cell rearranged. If they are counted, then by r²SCAN's own states, at +1, 0, −1, −2 and −3, the uncounted state at a charge of −2 misses being stable by 0.39 eV, and the uncounted state at a charge of −3 misses being stable by 1.43 eV."]}, "run_times": {"this_property": ["Our DFT code, r²SCAN single point (28 atoms, 24 k-points): 12 s on 4 vCPUs (AMD EPYC).", "Our DFT code, HSE06 single point (28 atoms, 16 k-points): 62 s on 16 vCPUs (AMD EPYC).", "Our DFT code, r²SCAN single point with band energies (28 atoms, 54 k-points, bands at 4 k-points): 21 s on 4 vCPUs (AMD EPYC).", "Our DFT code, r²SCAN DFPT Γ-point phonons, permittivity and Born charges with their ground state (28 atoms, 24 k-points, further k-points of its own for the field's response): 67 s on 16 vCPUs (AMD EPYC).", "pydefect, finite-size charge corrections, 27 runs: 2 to 3 s each on 4 vCPUs (AMD EPYC), summing to 65 s.", "Its runs, timed or not, include those on the perfect crystal, and any on an element, but not those behind its hull of competing phases."]}}